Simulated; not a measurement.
{"step": "CH3CH* → CH3* + CH*", "face": "tetragonal MoSi₂(112)", "about": "Part of a network of reactions for the thermal atomic layer deposition of MoSi2 on itself. The slab was cut from the crystal at rev-vdW-DF2's lattice (a = 3.215, c = 7.867 Å), and is 8.3 Å thick, with its lowest 57% of atoms held and Si outermost. In rev-vdW-DF2 it had the lowest surface energy of 19 endings of 9 low-index faces that aren't polar, each in its smallest cell, at chemical potentials midway between those of the film's equilibria with its two neighbouring solids. In rev-vdW-DF2's tests of this slab with Cl, CO and an adatom, a finer k-mesh than the energies' moved an energy of adsorption by up to 0.02 eV (1.8%), a wider cell (where the site was the same) by 0.03 eV (2.3%), and more held layers by 0.09 eV (7.4%), where the percentages are of those energies' mean size. Its outer atoms shift off their symmetric places, in patterns that lie within 0.02 eV a cell of one another. The film is taken to be this form of the crystal, though it may grow in another, or be amorphous.", "method": "Plane-wave PAW DFT in our DFT code. rev-vdW-DF2 made the structures and vibrations, from starts that learned potentials proposed, and r²SCAN+rVV10, optB88-vdW and RPBE are single points on those structures. optB88-vdW is close kin to rev-vdW-DF2, so their agreement shows little, and RPBE has no dispersion, so it binds large fragments too weakly. A star marks what is adsorbed. Each fragment is alone in its cell on a clean face, where a film that grows is crowded and rough. Energies are electronic, with no zero-point energy unless they say so. The slab is Mo24Si60, with its lowest 48 atoms held, in a cell of 1.24 nm² by 25 Å, with a dipole correction. Its k-mesh is 2×2 shifted for structures and 3×3 for energies, which are extrapolated from a Gaussian smearing of 0.2 eV. Each energy had a search for lower electronic states. rev-vdW-DF2's also tested for a magnet, and the other methods have spin only where it found one. Wavenumbers are with the slab held still, so by the reduced mass the stretch of a bond to one of its atoms is too low, by up to about half where that atom is much the lighter. Reactants and products are each at their lowest found, and apart, from runs that aren't among those timed here. Atoms count as bonded within 1.22 times the sum of their covalent radii plus 0.1 Å, and hollows of different stacking aren't told apart.", "search": "The learned potential PET-MAD began 18 scans and 40 guesses with the bonds half made, and refined the lowest, which it also tried at 24 other places. Another learned potential climbed from 32 copies of the lowest tops. DFT tried 2 of the lowest paths, and a lower one may exist. Moves between sites and conformers are taken to be faster than the step. One calculator jumped between all these structures, which is the likely cause of any warning on its trajectory's energy.", "known_errors": ["Against 15 barriers of small molecules on Ru, Rh, Ir and NiAl, derived from measurements (three are those of functionals that match molecular beams, one of them RPBE), the mean absolute error was 0.41 eV (46% of the mean size) in rev-vdW-DF2, 0.50 (55%) in r²SCAN+rVV10, 0.35 (39%) in optB88-vdW and 0.16 (18%) in RPBE. On average rev-vdW-DF2 put the 7 from the gas 0.56 eV (77%) too low, the 5 splittings on the surface 0.29 eV (31%) too low and the 3 recombinations 0.28 eV (22%) too high. In rev-vdW-DF2, 29 differences between them of over 0.2 eV (0.87 on average) were 58% off, and 86% had the right sign. So rev-vdW-DF2 missed our pass mark (0.2 eV and 25%, with differences under 50% off and 85% right in sign). RPBE met it. Trends between faces are barely tested. No measured case had a halogen, a precursor or a large ligand, or was on Mo or a silicide.", "A random 162 steps were searched again on PET-MAD alone, about three times as hard and from another seed. In rev-vdW-DF2 its top was over 0.1 eV lower (about 14% of a typical barrier) in 24, and that much higher in 11. Only 10 of the lower ones were converged saddles that lead to the products, and those were at most 0.5 eV lower.", "As a test of the program alone, VASP made r²SCAN+rVV10 single points on the same structures for 1099 steps of smaller fragments without spin. Its barriers differed from our DFT code's by a mean 0.004 eV (0.6% of their mean size), and by at most 0.03."], "outcome": "The top is a saddle that was converged on DFT's forces, with a negative curvature along its mode. DFT relaxations from its two sides gave the structures before and after it. Those could stop at 0.05 eV/Å, so either may be a shelf and no true minimum.", "top_above_the_reactants_eV": {"rev-vdW-DF2": 1.8, "r²SCAN+rVV10": 1.89, "optB88-vdW": 1.81, "RPBE": 1.83, "range": "0.09 eV, 5% of their mean size (0.09 eV without RPBE)"}, "reaction_energy_eV": {"rev-vdW-DF2": -0.73, "r²SCAN+rVV10": -0.85, "optB88-vdW": -0.77, "RPBE": -0.78, "range": "0.12 eV, 15% of their mean size (0.12 eV without RPBE)", "signs": "agree"}, "rates": {"about": "By transition-state theory, at kT/h over the highest in free energy of the top and the two sides, with no tunnelling, diffusion or count of equivalent paths. Where two fragments meet, a constant is per site, and is to be multiplied by both coverages. The adsorbate's atoms vibrate harmonically on a rigid slab, with imaginary modes and those under 50 cm⁻¹ raised to that, which understates the entropy of what is loosely bound.", "°C": [200, 300, 400], "forward": {"rev-vdW-DF2_zero_point_change_to_the_top_eV": -0.09, "rev-vdW-DF2_prefactor_over_the_top_at_300_°C_per_s": "1.1e+13", "log10_rate_constant_per_s": {"rev-vdW-DF2": [-5.3, -2.0, 0.3], "r²SCAN+rVV10": [-6.3, -2.9, -0.5], "optB88-vdW": [-5.5, -2.2, 0.1], "RPBE": [-5.6, -2.3, 0.0], "range": [1.0, 0.9, 0.8], "range_without_RPBE": [1.0, 0.9, 0.8]}}, "backward": {"rev-vdW-DF2_zero_point_change_to_the_top_eV": -0.01, "rev-vdW-DF2_prefactor_over_the_top_at_300_°C_per_s": "5.3e+12", "log10_rate_constant_per_s": {"rev-vdW-DF2": [-14.1, -9.4, -6.1], "r²SCAN+rVV10": [-16.4, -11.3, -7.7], "optB88-vdW": [-14.7, -9.9, -6.5], "RPBE": [-14.9, -10.1, -6.7], "range": [2.3, 1.9, 1.6], "range_without_RPBE": [2.3, 1.9, 1.6]}}}, "in_rev-vdW-DF2": {"apart": {"CH3CH*": "C to 2 Si", "CH3*": "C to 1 Si", "CH*": "C to 1 Mo and 2 Si"}, "along_the_path": {"before": {"eV_against_the_top_on_the_structures_mesh": -1.77, "parting_C1–C3_Å": 1.52, "bonded": "C to 2 Si"}, "top": {"eV_against_the_top_on_the_structures_mesh": 0.0, "parting_C1–C3_Å": 2.06, "bonded": "C to 1 Mo and 2 Si; C to 1 Si"}, "after": {"eV_against_the_top_on_the_structures_mesh": -2.2, "parting_C1–C3_Å": 3.02, "bonded": "C to 1 Mo and 2 Si; C to 1 Si"}}, "at_the_top": {"bonds_to_the_slab_Å": {"C1–Si(s)": [1.84, 2.0], "C1–Mo(s)": [2.27], "C3–Si(s)": [2.18]}, "own_bonds_Å": {"C1–H2": 1.09, "C3–H4": 1.09, "C3–H5": 1.09, "C3–H6": 1.1}, "bader_charge_e": -1.44, "bader_charges_e": {"C1": -1.39, "H2": 0.08, "C3": -0.29, "H4": 0.06, "H5": 0.05, "H6": 0.05}, "work_function_eV": {"clean": 4.58, "with_it": 4.1}, "d_band_centre_of_the_bonded_atoms_when_clean_eV": -0.28, "largest_move_of_a_slab_atom_Å": 0.45, "wavenumbers_cm-1": "544i 120 148 220 314 465 593 739 770 829 1009 1185 1366 1399 2921 3027 3085 3103", "structure_Å": "C1 0.00 0.00 0.63; H2 -0.49 -0.56 1.43; C3 1.31 0.79 2.01; H4 1.39 1.86 1.80; H5 0.54 0.58 2.76; H6 2.27 0.40 2.40; Mo(s) 0.07 -1.43 -1.13; Si(s) -0.89 1.21 -0.43; Si(s) 1.92 0.00 0.07"}}, "doubts": ["Some of these results are doubtful; see the notes after them."], "notes_on_the_results": {"doubts": ["CH* moves distant atoms of the slab by up to 0.46 Å, so its energy may include a change of the face itself."]}, "run_times": ["a search for a fragment's poses with the learned potential PET-MAD (90 atoms): 207 s on 16 vCPUs (AMD EPYC).", "a search for a step's saddles with the learned potential PET-MAD (90 atoms): 942 s on 16 vCPUs (AMD EPYC).", "rev-vdW-DF2 search for a saddle and its ends in our DFT code, with the learned potential PET-MAD choosing the steps (90 atoms): 974 s on 16 vCPUs (AMD EPYC).", "rev-vdW-DF2 relaxation of a slab in our DFT code (84 atoms): 23 s on 16 vCPUs (AMD EPYC).", "rev-vdW-DF2 single point on a slab in our DFT code, with a search for lower electronic states, 3 runs (84 to 90 atoms): 16 to 497 s each on 16 vCPUs (AMD EPYC).", "r²SCAN+rVV10 single point on a slab in our DFT code, with a search for lower electronic states, 2 runs (84 to 90 atoms): 92 to 128 s each on 16 vCPUs (AMD EPYC).", "optB88-vdW single point on a slab in our DFT code, with a search for lower electronic states, 2 runs (84 to 90 atoms): 29 to 54 s each on 16 vCPUs (AMD EPYC).", "RPBE single point on a slab in our DFT code, with a search for lower electronic states, 2 runs (84 to 90 atoms): 41 s each on 16 vCPUs (AMD EPYC).", "searches for saddles and their ends with a learned potential, and not DFT (90 atoms): 37 s on one shared H100.", "rev-vdW-DF2 force constants of an adsorbate by finite differences in our DFT code (90 atoms): 627 s on 16 vCPUs (AMD EPYC)."]}